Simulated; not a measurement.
{"formula": "K2PO3F", "space_group": "Pnma", "property": "lattice thermal conductivity", "of": {"temperature_K": 300}, "method": {"name": "the phonons' Boltzmann equation with three-phonon, four-phonon and isotope scattering, and wave-like tunnelling between branches, on forces from r²SCAN", "program": "The DFT code, phono3py 4.13 and FourPhonon 1.3, with our own scripts for the force constants", "known_error": "In our tests near 300 K, some in PBEsol, crystals that were too anharmonic for this method or had imaginary modes came out at 0.3 to 4 times the measured value."}, "notes": ["The crystal is taken as perfectly ordered, and any mixing of its elements on one kind of site, as in a solid solution, would usually lower the conductivity, and greatly if their masses differ widely.", "An element's sites are numbered in the order in which the structure lists them.", "Wavevectors q are in the reciprocal axes of the conventional cell.", "The remaining notes are on the crystal's structure and ground state.", "The gap in r²SCAN is typically 20 to 30% too narrow, by our tests."], "caution": "Some of these results are doubtful; see the notes after them.", "values": {"conductivity_W_per_m_K": null}, "structure": {"cell": {"a": 7.554, "b": 5.935, "c": 10.075}, "sites": [["K", "4c", 0.0121, 0.25, 0.2196], ["K", "4c", 0.1724, 0.25, 0.5734], ["P", "4c", 0.2366, 0.25, 0.9118], ["O", "4c", 0.3205, 0.25, 0.048], ["O", "8d", 0.2381, 0.5356, 0.334], ["F", "4c", 0.0232, 0.25, 0.9443]], "relaxed_in": "r²SCAN", "starting_structure": "a calculated one from the Materials Project"}, "ground_state": {"method": "r²SCAN", "program": "dft", "energy_above_hull_meV_per_atom": 0, "magnetic_order": "none"}, "notes_on_the_results": {"notes": ["The conductivity isn't settled, since the calculation gives its phonons a mean width of 38.2% of their frequencies, counting none as over 100%, which is too wide for the method, whose limit is 8%. That width may be the method's error, since the crystal has stiff bonds, with phonons up to 1230 cm⁻¹, and where such bonds swing, as in a molecular ion, this method can overstate four-phonon scattering. Without four-phonon scattering, whose calculated rates are unsure once they are so high, the mean width would be 7.9%. The fitted force constants give no imaginary phonon.", "The solution itself came to 0.76 W/(m K), as a mean over directions. That and the figures below may be far off, and count as no values. In our tests, crystals that were too anharmonic mostly came out at 0.4 to 0.9 times their measured conductivities, but CuI at 4 times. The force constants were fitted to the forces in 50 randomly displaced supercells, with Born charges found by perturbation theory with r²SCAN.", "By direction, the solution came to 0.55 W/(m K) along a, 0.89 along b and 0.84 along c.", "The heat capacity is 1.94 MJ/(m³ K). In displacements as large as classical thermal motion's, the cubic forces are 17% of the harmonic ones. The strongest bonds set that figure, which says little of a loosely held atom. Over all the modes, most of which carry little heat, the phonons' widths are on average 38.2% of their frequencies, and would be 7.9% without four-phonon scattering. Four-phonon collisions make 56% of the scattering of those that carry the heat.", "Half of the heat is carried by phonons below 82 cm⁻¹, and nine tenths below 364, in a spectrum that reaches 1230 and whose widest gap runs from 727 to 1002. Half is carried by free paths of over 0.41 nm, in modes that hold 2.2% of the heat capacity. Half is carried by phonons that are faster than 1.8 km/s, and half by those that live longer than 0.34 ps. These medians follow whichever modes still carry the heat, so more scattering can raise them.", "By frequency, in steps of 100 cm⁻¹ from zero, the shares of the heat are 54, 33, 3, 3, 0, 3 and 3%, with 2% above 700. By branch, counted from the lowest at each wavevector, the first 6 carry 5, 19, 6, 14, 1 and 1%, and the other 78 together 54%.", "These are the 8 modes with the largest shares of the heat on this mesh of 175 wavevectors, each with its number of equivalent wavevectors, its frequency, speed and lifetime, and their joint share: branch 4 at q = (0, 0, 1/5), ×2, 32 cm⁻¹, 4.8 km/s, 2.9 ps, 12.0%; branch 2 at q = (1/5, 0, 0), ×2, 22 cm⁻¹, 2.4 km/s, 4.3 ps, 6.8%; branch 2 at q = (0, 1/7, 0), ×2, 19 cm⁻¹, 2.5 km/s, 2.8 ps, 4.1%; branch 2 at q = (0, 0, 1/5), ×2, 16 cm⁻¹, 2.4 km/s, 3.9 ps, 4.1%; branch 3 at q = (0, 1/7, 0), ×2, 35 cm⁻¹, 3.4 km/s, 0.87 ps, 2.3%; branch 8 at q = (0, 0, 2/5), ×2, 63 cm⁻¹, 4.3 km/s, 0.75 ps, 2.1%; branch 3 at q = (0, 0, 2/5), ×2, 32 cm⁻¹, 2.2 km/s, 2.1 ps, 1.6%; branch 2 at q = (1/5, 1/7, 0), ×4, 32 cm⁻¹, 2.5 km/s, 0.57 ps, 1.5%. The modes nearest Γ also stand for the longer waves that the mesh misses, so their shares, and those of the lowest frequencies, depend on the mesh. The four-phonon rates are sampled at random, so the lifetime and share of a mode that is scattered mostly that way can be far off.", "It would be 52% higher without four-phonon scattering, the same with one isotope of each element, and the same by relaxation times. Tunnelling between modes gives 89% of it, or 0.68 W/(m K), which is left out of the shares of the heat above. In grains of 100 nm, whose walls scatter every phonon, it is 0.76 W/(m K), or 100% as much. That includes 0.68 W/(m K) of tunnelling, which was calculated again with the walls' scattering added to the modes' widths. Of the heat in those grains, tunnelling aside, half is carried below 92 cm⁻¹ and nine tenths below 366, and the lowest three branches carry 30%. With tunnelling, the conductivity within such a grain is 0.55 W/(m K) along a, 0.89 along b and 0.84 along c. Tunnelling isn't calculated again for the mean values without four-phonon scattering and with one isotope of each element, but is held at 0.68 W/(m K).", "By the fitted force constants, the lowest optical mode at Γ is 34 cm⁻¹, with 47% of its kinetic energy on F, 26% on K (16% on K1 and 10% on K2) and 23% on O (23% on O2); and the lowest mode of the waves that double the cell, at q = (1/2, 0, 0), is 25 cm⁻¹, with 47% of its kinetic energy on O (26% on O2 and 20% on O1), 33% on K (19% on K1 and 14% on K2) and 13% on F. Under 40 cm⁻¹ the fit can be off by tens of cm⁻¹, and can hide a weak instability. A mode can be low because its atoms are heavy, so these shares needn't show which atom is held most loosely.", "At 300 K its phonons are strongly damped. Heat then also shifts their frequencies, which is left out, and can change the value by a third or more. The widths and the four-phonon share may be too high, and the conductivity too low, since the crystal has stiff bonds, with phonons up to 1230 cm⁻¹, and where such bonds swing, as in a molecular ion, this method can overstate four-phonon scattering.", "In its harmonic spectrum, by frozen waves, a mode at Γ or on the zone's boundary is too soft, beside the calculation's noise, to be sure of its frequency or that it's real."]}, "run_times": {"this_property": ["Drawing of randomly displaced supercells: 3 s on 4 vCPUs (AMD EPYC).", "r²SCAN single point, 46 runs: from 6 s (140 atoms, 1 k-point) to 37 s (140 atoms, 6 k-points) on 16 vCPUs, summing to 12 min.", "r²SCAN single point, 8 runs (84 atoms, 2 k-points): 17 to 19 s each on 4 vCPUs (AMD EPYC), summing to 2.4 min.", "r²SCAN DFPT permittivity and Born charges with their ground state (28 atoms, 24 k-points, further k-points of its own for the field's response): 22 s on 16 vCPUs (AMD EPYC).", "phono3py and FourPhonon, phonon Boltzmann transport with three-phonon scattering and randomly sampled four-phonon processes, after a fit of force constants to given forces (28 atoms, 175 three-phonon q-points): 4.4 min on 16 vCPUs (Intel Xeon).", "Together these used 4.7 vCPU-hours."]}}